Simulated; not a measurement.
{"formula": "BaLaCuRuO6", "space_group": "I-4", "property": "orbital make-up of the electronic states", "method": {"name": "r²SCAN+U (U = 3 eV on Cu), with Löwdin's projections of the states", "program": "our DFT code", "known_error": "In our tests on eleven compounds of Cr to Ni, VASP's U, which acts on other orbitals than our DFT code's, gave the d states 1 to 9 points more of the valence edge, in one made the lowest empty state another band's, and moved the d states' centre up by up to 0.4 eV and the anion's p down by up to 0.6 in the five where those were compared, while another choice of orbitals often changes a share by 10 to 60% of itself."}, "notes": ["Our DFT code projects the states on free atoms' orbitals, made orthogonal by Löwdin's method, and our own script averages over energy, so counts and shares are approximate.", "A shell's centre is the mean energy of the middle 80% of its filled states, over all its element's atoms, and its marks are the means around their 10% and 90% points. Its count includes its share of the bonds, so a formally empty shell has one too.", "What a shell has below the lowest energy that is counted, as in the 2s bands of N, O and F, is left out, so its count can be short.", "Energies are from the valence-band top, and states are counted down to −12 eV, or −17 for Ba 5p. A shell may have gaps between its marks, so its centre is a mean and needn't be a level. Weight in a distant band can pull a mark far out, and the centre too.", "The U lowers the filled states of the shell that it acts on and raises the empty ones, so these figures depend on its size.", "The shares of the highest filled and the lowest empty state are means over any states that are degenerate with them. Those within 0.3 eV can differ, since a flatter band nearby can outweigh that state.", "The rest of the states lies in shells that aren't named, such as most elements' outer s, or in no orbital, as between the atoms. Most metals' empty p shells aren't projected on, so their neighbours' counts and shares take in part of that weight.", "The empty d shell of Ba is projected on for the shares, and not for the counts.", "The d shells of Ba and La are wide enough to take in part of the neighbours' states, so their weight in the filled states can be too high.", "The f shell of La is empty in the free atom, so its count is mixed in from other states, and its weight in the filled states depends much on the projection.", "These states are calculated without spin–orbit coupling, which would split Ba 5p.", "The remaining notes are on the crystal's structure and ground state.", "r²SCAN+U can choose the wrong magnetic order, or give one to a crystal that really has none.", "Where Cu is beyond divalent, the gap and the moments can be false: r²SCAN with a U gave both to LaCuO₃, whose films are paramagnetic metals (Wang et al., arXiv:2504.07369, 2025)."], "caution": "The crystal's structure or ground state is in some doubt; see the notes after the results.", "structure": {"cell": {"a": 5.458, "c": 8.527}, "sites": [["Ba", "2a", 0, 0, 0], ["La", "2b", 0, 0, 0.5], ["Cu", "2c", 0, 0.5, 0.25], ["Ru", "2d", 0, 0.5, 0.75], ["O", "4f", 0, 0.5, 0.5211], ["O", "8g", 0.197, 0.2011, 0.7301]], "relaxed_in": "r²SCAN+U (U = 3 eV on Cu)", "starting_structure": "a calculated one from the Alexandria database"}, "values": {"filled_shells": {"Ba 5p": {"electrons_per_atom": 5.9, "centre_eV": -10.79, "lower_mark_eV": -11.1, "upper_mark_eV": -8.6}, "La 5d": {"electrons_per_atom": 1.1, "centre_eV": -3.37, "lower_mark_eV": -6.1, "upper_mark_eV": -1.3}, "La 4f": {"electrons_per_atom": 0.2, "centre_eV": -2.44, "lower_mark_eV": -5.0, "upper_mark_eV": -0.9}, "Cu 3d": {"electrons_per_atom": 9.2, "centre_eV": -3.88, "lower_mark_eV": -5.8, "upper_mark_eV": -1.6}, "Ru 4d": {"electrons_per_atom": 5.6, "centre_eV": -4.26, "lower_mark_eV": -6.2, "upper_mark_eV": -0.4}, "O 2p": {"electrons_per_atom": 5.0, "centre_eV": -2.9, "lower_mark_eV": -5.8, "upper_mark_eV": -1.0}}, "shares_within_0.3_eV_of_the_valence_band_top_percent": {"O 2p": 56, "Ru 4d": 34, "Cu 3d": 3, "La 5d": 1, "Ba 5d": 1, "La 4f": 1, "the rest": 3}, "shares_within_0.3_eV_of_the_conduction_band_bottom_percent": {"Cu 3d": 53, "Ru 4d": 19, "O 2p": 18, "La 5d": 1, "Ba 5d": 1, "the rest": 8}, "shares_of_the_highest_filled_state_percent": {"O 2p": 58, "Ru 4d": 30, "Cu 3d": 6, "La 5d": 1, "Ba 5d": 1, "La 4f": 1, "the rest": 3}, "shares_of_the_lowest_empty_state_percent": {"Cu 3d": 55, "Ru 4d": 21, "O 2p": 14, "La 5d": 1, "Ba 5d": 1, "the rest": 8}}, "ground_state": {"method": "r²SCAN+U", "program": "our DFT code", "energy_above_hull_meV_per_atom": 31, "magnetic_order": "antiferromagnetic"}, "notes_on_the_results": {"notes": ["The highest energy at which Ba 5p holds most of the states is −10.43 eV, and the next band begins 3.45 eV above that.", "The remaining notes are on the crystal's structure and ground state.", "In rougher runs, whose k-points may differ, another magnetic order lies only 1.9 meV per Cu or Ru atom above the one that is given, and has a gap in r²SCAN+U that is about 0.5 eV wider.", "The electrons with a U may settle in several states, and this is the lowest that a search found in this cell.", "The crystal has moments on Ru, which has no U, and in our tests on such compounds the gap in r²SCAN+U was typically a third of HSE06's.", "The ground state leaves out spin–orbit coupling, which is strong on Ru, and can change or remove the moments, and with them the order and any gap."]}, "run_times": {"this_property": ["Our DFT code, r²SCAN+U single point with density of states, 2 runs (20 atoms, 144 k-points, 700-point k-mesh for the density of states, spin-polarised): 63 to 76 s each on 16 vCPUs (AMD EPYC).", "Of these, the runs added for the analysis of the shells (methods run: r²SCAN+U) used 17 vCPU-minutes.", "Of these, the runs added for the analysis of the band edges (methods run: r²SCAN+U) used 20 vCPU-minutes.", "A calculation may also rest on runs that weren't added for it."]}}